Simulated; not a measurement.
{"property": "migration barrier, by several methods", "host": "ZnTe", "host_structure": "zinc-blende", "defect": "interstitial Ar", "charge": 0, "unpaired_electrons": 0, "definition": "The highest point of the lowest path that was found on which the guest can travel without end in at least one direction, counted from the defect's lowest form (a form is a relaxed local minimum), at a fixed charge and spin. As for diffusion in equilibrium, the path needn't pass through that form, though a guest that starts there has to get out of it first. The guest may take a host atom's site while that atom stays beside it (within 3.3 Å for the lowest form, unless the path has a lower one, and about 4.7 Å on the way, or 0.3 Å more in the larger cell). It leaves out the energy to form the defect, and any trapping at others. That path is r²SCAN's, for travel in all three dimensions. Only this charge was tried. It needn't be the stable one at a given Fermi level.", "in_every_method": "The structures are r²SCAN's, in fixed supercells on the host's r²SCAN lattice, and the other methods' values are at those. A method shares the doubts of those that it builds on. There is no zero-point, thermal or spin–orbit term, and the two functionals have no added dispersion term. The values are for supercells with no spin polarisation, and a state with opposite moments on two parts of the defect can be lower.", "check_against_measurements": "Only the two functionals were set against measurements of anything like this defect. The search can miss a lower form or path, which no later method would mend, and a measured barrier can include trapping or be along a harder direction.", "methods": [{"method": "r²SCAN", "program": "dft", "how": "Plane-wave PAW DFT, on the host's r²SCAN lattice, with the supercell fixed and all atoms free. Forms were relaxed from many starts and joined by climbing-image elastic bands, in r²SCAN at 420 eV, in 64 sites with 2×2×2 k-points. The search then went on from its low forms and hops in 128 sites with one mean-value k-point. In all it took 43 relaxations and 18 bands in r²SCAN. r²SCAN's barrier is from single points on the deciding structures, at 520 eV with 2×2×2 k-points. Those runs were made earlier, and aren't among the times below.", "known_error": "It missed 10 loosely measured barriers of interstitials, most in nitrides, by 0.43 eV on average (at worst 1.15 too low).", "barrier_eV": 0.95}, {"method": "HSE06", "program": "dft", "how": "r²SCAN's value, plus the change from r²SCAN to HSE06 in self-consistent single points, in 64 sites at 520 eV with 2×2×2 k-points.", "known_error": "With its own structures it did about as well as r²SCAN on those.", "barrier_eV": 0.91}, {"method": "RPA+ on r²SCAN's orbitals", "program": "dft", "how": "r²SCAN's value, plus the change from r²SCAN to exact exchange with random-phase correlation and a local short-range correction, evaluated once on r²SCAN's orbitals. That is for the whole cell of 64 sites at 500 eV, without the cores' correlation, at the one k-point (½, ½, 0).", "known_error": "It wasn't checked on this sort of defect, and was no nearer than r²SCAN to other guests' measured barriers. Another k-point moved its change by up to 0.24 eV in a test with a small gap, and by 0.03 or less in four others.", "barrier_eV": 0.97, "each_run_with_its_scf": ["43.6 minutes on 32 vCPUs, with 30 GiB", "38.9 minutes on 32 vCPUs, with 30 GiB"]}, {"method": "RPA+ on HSE06's orbitals", "program": "dft", "how": "HSE06's value, plus the change from HSE06 to exact exchange with random-phase correlation and a local short-range correction, evaluated once on HSE06's orbitals. That is for the whole cell of 64 sites at 500 eV, without the cores' correlation, at the one k-point (½, ½, 0).", "known_error": "It wasn't checked on this sort of defect, and was no nearer than r²SCAN to other guests' measured barriers. Other k-points moved its change by up to 0.05 eV in five hops in Si and Ge.", "barrier_eV": 0.97, "each_run_with_its_scf": ["53.5 minutes on 32 vCPUs, with 38 GiB", "55.6 minutes on 32 vCPUs, with 38 GiB"]}, {"method": "CCSD(T) embedded in RPA+", "program": "dft", "how": "The value in RPA+ on HSE06's orbitals, plus the change when coupled cluster with singles, doubles and perturbative triples replaces it for a region around the defect, in the same cell and at the same k-point. It keeps about 8 to 11 virtual natural orbitals for each occupied one, with an MP2 correction for more. The rest of the crystal stays in RPA+.", "known_error": "It wasn't checked on this sort of defect, and was no nearer than r²SCAN to other guests' measured barriers. A larger region or more virtual orbitals moved it by up to 0.03 eV in five simple closed-shell hops.", "why_null": "It wasn't run, since a region of whole shells, with all the nearest neighbours of the atoms that change, would have over about 48 occupied orbitals, the limit that was set for these machines' memory.", "barrier_eV": null}], "structures": {"about": "r²SCAN's places in the smaller cell, in Å, of the atoms near the change, at the minimum and then at the saddle, where like atoms are paired by nearness. The saddle needn't lie beside the minimum, so the arrows needn't show a single hop, and an atom's periodic image may be nearer to the guest than the place that is shown.", "unit_cell_ang": [[6.114, 0.0, 0.0], [0.0, 6.114, 0.0], [0.0, 0.0, 6.114]], "supercell_ang": [[0.0, 0.0, 12.228], [12.228, 0.0, 0.0], [0.0, 12.228, 0.0]], "atoms": ["Ar 0.00 0.00 0.00 → -1.15 -1.90 -0.08", "Zn -1.61 -1.60 -1.62 → -2.24 -0.82 -2.09", "Te 0.00 -3.18 0.00 → 0.88 -3.93 0.79", "Zn 1.55 -4.63 -1.54 → 1.62 -4.68 -1.55", "Te 0.00 0.00 -3.18 → -0.01 0.04 -3.09", "Te -3.11 -3.11 -3.11 → -3.10 -3.05 -3.09", "Zn 1.61 -1.62 1.61 → 1.67 -1.62 1.66", "Zn -1.54 -4.63 1.54 → -1.43 -4.73 1.66", "Te -3.18 0.00 0.00 → -3.38 0.32 -0.04", "Zn -1.61 1.61 1.62 → -1.55 1.56 1.49", "Zn 1.62 1.62 -1.61 → 1.52 1.54 -1.48", "Te 0.00 3.18 0.00 → 0.00 3.09 0.00", "Te 0.00 0.00 3.18 → -0.01 -0.02 2.99", "Te 3.18 0.00 0.00 → 3.04 -0.03 0.02"]}, "run_times": ["r²SCAN single point, in the DFT code, 2 runs (65 atoms): 37 to 39 s each on 16 vCPUs (AMD EPYC).", "HSE06 single point, in the DFT code, 2 runs (65 atoms): 245 to 267 s each on 16 vCPUs (AMD EPYC).", "RPA+ single point on r²SCAN's orbitals, in the DFT code, 2 runs (65 atoms): 2,333 to 2,616 s each on 32 vCPUs (AMD EPYC).", "RPA+ single point on HSE06's orbitals, in the DFT code, 2 runs (65 atoms): 3,209 to 3,337 s each on 32 vCPUs (AMD EPYC)."]}